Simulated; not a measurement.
{"material": "amorphous Ho₀.₉Ti₀.₁O₁.₅₅ on Ge", "family": "amorphous insulators on silicon, germanium and other cubic channels", "design": {"channel": "Ge", "host": "Ho", "guest": "Ti", "share": 0.1, "nitrogen": 0}, "what": "one periodic stack of amorphous Ho₀.₉Ti₀.₁O₁.₅₅ and Ge(001), with two interfaces", "formula": "Ho42Ti5Ge88O89", "method": "A stack is periodic, with two abrupt interfaces on Ge(001), and has no native oxide, interlayer, hydrogen or fixed charge. The insulator has just enough extra anions to take the electrons of the faces' cut bonds. The insulator was melted and quenched between the faces by the learned potential PET-MAD, with every mass set to 25 u, under restraints that keep the channel whole, its back bonds free of anions, the anions apart and the film unpolarised. Then r²SCAN relaxed it for up to about eight steps at one k-point, with the channel's inner planes held, and lined up the two sides by the potentials at their atoms. The insulator's edges are medians over 6 cells of the glass alone, which PET-MAD quenched and r²SCAN relaxed. They are from PBE0 with 1/ε∞ of exact exchange, in one snapshot of PET-MAD's zero-point and 300 K vibrations. The channel's edges are HSE06's at r²SCAN's lattice, with the valence edge raised as spin–orbit coupling raises r²SCAN's. The code is our DFT code, but for the channel's lattice and spin–orbit shift and the glass's ε∞, which are VASP's.", "check_against_measurements": {"summary": "This method failed its check, against internal photoemission from one group on 12 channels and photoemission from seven groups on silicon. Between channels, a change in the insulator's conduction edge over the channel's valence edge was 0.68 eV off (root mean square), where 0.5 was allowed and predicting no change gives 0.70. A change of insulator was 0.69 eV off for electrons, against 0.64, and 0.87 for holes, against 0.92. Without silica, both were about twice as far off as predicting no change. Against internal photoemission, the conduction edges of insulators other than silica lay 0.5 eV too low on silicon, on average, and 0.5 eV too high on germanium. Barriers for holes were 0.7 eV too high on average, and Al₂O₃'s and HfO₂'s on silicon 0.9 to 2.3 eV too high. Nine of the alloy channels weren't compared, SiGe among them. The channel's gap, which the barrier for electrons subtracts, is unchecked, as are the density, the permittivity and the bonds.", "properties": {}}, "known_limit": "Where our DFT code holds a lanthanide's 4f shell in the core, it uses pslibrary's PAW files with an added f projector. That projector was set by agreement with VASP, so a repeat in VASP isn't wholly independent.", "caveats": ["The potential feels no long-range field, and it sets where the ions near the interface end up, and so the interface's dipole. Melting eight pairs again in r²SCAN moved their mean barriers by up to 0.7 eV, and the standard errors leave that out.", "A stack has a gap if r²SCAN gives it over 0.3 eV at its one k-point. The others are averaged in, and the mean is unsound if they are the majority.", "The learned potential treated Ho as Y. DFT has Ho with its 4f shell in the core, so the edges leave out any 4f levels.", "By our own rule, a cell is partly crystallised if its cations' strongest Bragg peak is over half a perfect crystal's. Glassy ones have 0.15 to 0.4 of it, and some lie between.", "The hybrid's gaps of these glasses can miss those of real films by about 2 eV either way. Silica's is 9.9 eV against a measured 8.9 (Afanas'ev and Stesmans, 2000)."], "this_stack": {"electron_barrier_ev": 2.217, "hole_barrier_ev": 2.923, "r2scan_gap_at_one_k_point_ev": 0.522}, "mean_of_all_stacks": {"electron_barrier_ev": 2.555, "hole_barrier_ev": 2.584, "percent_with_a_gap": 90.0}, "partly_crystallised": false, "strongest_bragg_peak_of_the_cations": 0.2, "mean_atom_of_the_channel_faces": {"bonds_to_insulator_anions": 2.125, "bonds_to_insulator_cations": 0.0, "bonds_along_the_face": 0.0, "share_with_under_four_bonds": 0.0}, "largest_force_left_ev_angstrom": 0.057, "quench_ps": 13.8, "structure_from_learned_potential": {"lattice_angstrom": [[11.361, 0.0, 0.0], [0.0, 11.361, 0.0], [0.0, 0.0, 32.183]], "sites_fractional": [["Ge", 0.9922, 0.989, 0.4452], ["Ge", 0.2753, 0.2786, 0.4607], ["Ge", 0.0308, 0.5181, 0.4444], ["Ge", 0.2514, 0.7227, 0.4477], ["Ge", 0.5143, 0.0264, 0.438], ["Ge", 0.7368, 0.2277, 0.4525], ["Ge", 0.4867, 0.482, 0.4411], ["Ge", 0.7922, 0.7716, 0.4451], ["Ge", 0.137, 0.3668, 0.4027], ["Ge", 0.3667, 0.1406, 0.3984], ["Ge", 0.1364, 0.8724, 0.4034], ["Ge", 0.3761, 0.619, 0.3963], ["Ge", 0.6382, 0.3736, 0.4023], ["Ge", 0.8749, 0.1255, 0.4017], ["Ge", 0.6351, 0.8758, 0.3995], ["Ge", 0.8917, 0.6297, 0.399], ["Ge", 0.0013, 0.2514, 0.3567], ["Ge", 0.2531, 0.0016, 0.3555], ["Ge", 0.0093, 0.7569, 0.3544], ["Ge", 0.2473, 0.4958, 0.3538], ["Ge", 0.5057, 0.2536, 0.3547], ["Ge", 0.754, 0.0024, 0.3541], ["Ge", 0.5034, 0.7516, 0.3548], ["Ge", 0.7557, 0.5041, 0.3564], ["Ge", 0.125, 0.125, 0.3089], ["Ge", 0.375, 0.375, 0.3089], ["Ge", 0.125, 0.625, 0.3089], ["Ge", 0.375, 0.875, 0.3089], ["Ge", 0.625, 0.125, 0.3089], ["Ge", 0.875, 0.375, 0.3089], ["Ge", 0.625, 0.625, 0.3089], ["Ge", 0.875, 0.875, 0.3089], ["Ge", 0.0, 0.0, 0.2648], ["Ge", 0.25, 0.25, 0.2648], ["Ge", 0.0, 0.5, 0.2648], ["Ge", 0.25, 0.75, 0.2648], ["Ge", 0.5, 0.0, 0.2648], ["Ge", 0.75, 0.25, 0.2648], ["Ge", 0.5, 0.5, 0.2648], ["Ge", 0.75, 0.75, 0.2648], ["Ge", 0.125, 0.375, 0.2206], ["Ge", 0.375, 0.125, 0.2206], ["Ge", 0.125, 0.875, 0.2206], ["Ge", 0.375, 0.625, 0.2206], ["Ge", 0.625, 0.375, 0.2206], ["Ge", 0.875, 0.125, 0.2206], ["Ge", 0.625, 0.875, 0.2206], ["Ge", 0.875, 0.625, 0.2206], ["Ge", 0.0, 0.25, 0.1765], ["Ge", 0.25, 0.0, 0.1765], ["Ge", 0.0, 0.75, 0.1765], ["Ge", 0.25, 0.5, 0.1765], ["Ge", 0.5, 0.25, 0.1765], ["Ge", 0.75, 0.0, 0.1765], ["Ge", 0.5, 0.75, 0.1765], ["Ge", 0.75, 0.5, 0.1765], ["Ge", 0.125, 0.125, 0.1324], ["Ge", 0.375, 0.375, 0.1324], ["Ge", 0.125, 0.625, 0.1324], ["Ge", 0.375, 0.875, 0.1324], ["Ge", 0.625, 0.125, 0.1324], ["Ge", 0.875, 0.375, 0.1324], ["Ge", 0.625, 0.625, 0.1324], ["Ge", 0.875, 0.875, 0.1324], ["Ge", 0.0011, 0.004, 0.0857], ["Ge", 0.2459, 0.2516, 0.0848], ["Ge", 0.0057, 0.4976, 0.088], ["Ge", 0.2418, 0.7574, 0.0888], ["Ge", 0.4936, 0.0081, 0.0879], ["Ge", 0.7504, 0.2509, 0.0847], ["Ge", 0.5039, 0.5035, 0.088], ["Ge", 0.7493, 0.7457, 0.0888], ["Ge", 0.1248, 0.3816, 0.0378], ["Ge", 0.3745, 0.1328, 0.0389], ["Ge", 0.1378, 0.8934, 0.0408], ["Ge", 0.3795, 0.6397, 0.0485], ["Ge", 0.6329, 0.3887, 0.0415], ["Ge", 0.883, 0.1344, 0.0372], ["Ge", 0.6163, 0.8736, 0.0485], ["Ge", 0.8878, 0.6288, 0.0465], ["Ge", 0.9852, 0.2849, 0.9866], ["Ge", 0.2843, 0.0043, 0.9826], ["Ge", 0.9874, 0.7736, 0.0022], ["Ge", 0.2751, 0.5107, 0.0022], ["Ge", 0.4833, 0.2925, 0.9981], ["Ge", 0.7614, 0.9722, 0.0067], ["Ge", 0.4744, 0.78, 0.9987], ["Ge", 0.7836, 0.4981, 0.9996], ["O", 0.2225, 0.3532, 0.7484], ["O", 0.3988, 0.3767, 0.4686], ["O", 0.714, 0.4027, 0.824], ["O", 0.4591, 0.9635, 0.803], ["O", 0.2608, 0.611, 0.9596], ["O", 0.0316, 0.6486, 0.5645], ["Ho", 0.3895, 0.9094, 0.8602], ["O", 0.697, 0.5953, 0.6956], ["O", 0.2699, 0.8199, 0.8064], ["O", 0.3702, 0.8725, 0.9702], ["O", 0.0175, 0.7197, 0.9526], ["Ho", 0.3934, 0.2636, 0.895], ["O", 0.8181, 0.1805, 0.6097], ["O", 0.9901, 0.6925, 0.6561], ["O", 0.4339, 0.8529, 0.6225], ["O", 0.6437, 0.13, 0.7437], ["O", 0.8674, 0.3848, 0.9721], ["O", 0.7367, 0.9195, 0.8761], ["O", 0.6843, 0.9949, 0.6534], ["Ho", 0.3272, 0.9604, 0.7519], ["O", 0.332, 0.1794, 0.5738], ["Ho", 0.0353, 0.3716, 0.7283], ["O", 0.9953, 0.0265, 0.8642], ["O", 0.7922, 0.1739, 0.8869], ["O", 0.1527, 0.6078, 0.4675], ["O", 0.1606, 0.0579, 0.7791], ["O", 0.9452, 0.7785, 0.8479], ["O", 0.3505, 0.5642, 0.7995], ["O", 0.0533, 0.2613, 0.9374], ["Ho", 0.5893, 0.736, 0.7322], ["Ho", 0.7477, 0.4891, 0.8921], ["O", 0.6182, 0.6196, 0.7862], ["Ho", 0.6349, 0.19, 0.6826], ["O", 0.1484, 0.9502, 0.9596], ["Ho", 0.8772, 0.2921, 0.8223], ["Ho", 0.7214, 0.7737, 0.9338], ["O", 0.4312, 0.2935, 0.8251], ["Ho", 0.8686, 0.5455, 0.6592], ["O", 0.4619, 0.618, 0.6931], ["O", 0.8618, 0.6088, 0.8031], ["Ho", 0.3323, 0.7722, 0.5673], ["Ho", 0.4897, 0.1617, 0.5267], ["O", 0.5243, 0.4049, 0.723], ["O", 0.4565, 0.2041, 0.6527], ["Ho", 0.5245, 0.4653, 0.821], ["O", 0.2267, 0.9392, 0.5725], ["Ho", 0.2992, 0.2285, 0.698], ["O", 0.5345, 0.3333, 0.5567], ["Ho", 0.1847, 0.1083, 0.5355], ["O", 0.2062, 0.6147, 0.7041], ["Ho", 0.3703, 0.0386, 0.6194], ["O", 0.0318, 0.1588, 0.57], ["Ho", 0.1594, 0.4916, 0.5347], ["O", 0.1417, 0.6198, 0.8698], ["O", 0.6756, 0.9685, 0.9598], ["O", 0.5288, 0.7461, 0.5527], ["Ho", 0.0536, 0.8087, 0.6063], ["O", 0.55, 0.4595, 0.8874], ["O", 0.8705, 0.3301, 0.7588], ["O", 0.8658, 0.0937, 0.6917], ["O", 0.534, 0.5712, 0.4829], ["O", 0.7449, 0.579, 0.9551], ["O", 0.5397, 0.2456, 0.9493], ["Ho", 0.3378, 0.5012, 0.7306], ["O", 0.8899, 0.4302, 0.5944], ["Ho", 0.75, 0.7558, 0.8222], ["O", 0.5986, 0.1495, 0.4607], ["Ho", 0.0831, 0.9102, 0.8141], ["Ho", 0.3293, 0.7689, 0.6771], ["O", 0.779, 0.2249, 0.5054], ["O", 0.9371, 0.4868, 0.8705], ["O", 0.2215, 0.2147, 0.8705], ["Ho", 0.0131, 0.2877, 0.6198], ["Ti", 0.9902, 0.6297, 0.8374], ["O", 0.3567, 0.7125, 0.8756], ["Ho", 0.1684, 0.5404, 0.6405], ["O", 0.0954, 0.2173, 0.6868], ["O", 0.8782, 0.8923, 0.4645], ["O", 0.8517, 0.8516, 0.9863], ["O", 0.9284, 0.549, 0.7251], ["Ho", 0.5213, 0.5374, 0.5514], ["O", 0.539, 0.7176, 0.9534], ["Ho", 0.8792, 0.0924, 0.5416], ["Ti", 0.2567, 0.6688, 0.8266], ["Ho", 0.6184, 0.8908, 0.5964], ["O", 0.3129, 0.1083, 0.9416], ["O", 0.3028, 0.4107, 0.6664], ["O", 0.7133, 0.8481, 0.7642], ["Ho", 0.0471, 0.7168, 0.7265], ["O", 0.7425, 0.7153, 0.4933], ["O", 0.4506, 0.854, 0.7184], ["Ho", 0.2336, 0.2301, 0.8017], ["O", 0.4972, 0.0895, 0.8734], ["Ho", 0.4201, 0.5681, 0.9189], ["O", 0.8149, 0.9455, 0.5835], ["O", 0.971, 0.4861, 0.4937], ["Ho", 0.7075, 0.3601, 0.5952], ["O", 0.7029, 0.542, 0.5697], ["O", 0.2055, 0.9205, 0.8769], ["O", 0.3021, 0.4339, 0.894], ["Ho", 0.8671, 0.5796, 0.54], ["O", 0.1022, 0.6651, 0.7945], ["O", 0.9895, 0.9604, 0.6427], ["Ho", 0.6328, 0.106, 0.9176], ["O", 0.4986, 0.96, 0.4874], ["O", 0.3341, 0.7581, 0.4925], ["O", 0.2202, 0.724, 0.621], ["Ho", 0.7679, 0.4974, 0.7592], ["Ho", 0.1801, 0.7648, 0.9238], ["O", 0.8217, 0.0957, 0.8087], ["O", 0.5361, 0.0399, 0.5752], ["O", 0.2705, 0.0443, 0.6791], ["Ho", 0.3739, 0.3477, 0.6058], ["Ho", 0.5397, 0.7698, 0.4879], ["O", 0.3285, 0.5559, 0.564], ["Ti", 0.8384, 0.0389, 0.8609], ["O", 0.3915, 0.4158, 0.9785], ["O", 0.0229, 0.4356, 0.6644], ["O", 0.9731, 0.9016, 0.7528], ["Ho", 0.7994, 0.0082, 0.7481], ["O", 0.1842, 0.8534, 0.7141], ["O", 0.7071, 0.374, 0.6643], ["O", 0.0669, 0.3297, 0.8209], ["O", 0.3764, 0.1527, 0.7556], ["O", 0.5266, 0.4708, 0.6237], ["Ho", 0.1344, 0.085, 0.9093], ["Ho", 0.1174, 0.3984, 0.8838], ["Ti", 0.5729, 0.4922, 0.6781], ["O", 0.1653, 0.3916, 0.5933], ["O", 0.0285, 0.0483, 0.4943], ["O", 0.7058, 0.6668, 0.8794], ["Ho", 0.0747, 0.022, 0.7012], ["Ho", 0.527, 0.1375, 0.798], ["O", 0.1817, 0.3209, 0.5026], ["Ti", 0.8373, 0.0347, 0.6375], ["O", 0.3255, 0.1465, 0.4868]]}, "structure_after_r2scan": {"lattice_angstrom": [[11.361, 0.0, 0.0], [0.0, 11.361, 0.0], [0.0, 0.0, 32.183]], "sites_fractional": [["Ge", 0.9803, 0.9793, 0.4423], ["Ge", 0.2658, 0.2767, 0.458], ["Ge", 0.0218, 0.5182, 0.4416], ["Ge", 0.2433, 0.7183, 0.4462], ["Ge", 0.511, 0.0201, 0.4372], ["Ge", 0.7274, 0.2241, 0.4544], ["Ge", 0.4778, 0.477, 0.4392], ["Ge", 0.7788, 0.7664, 0.4424], ["Ge", 0.13, 0.3662, 0.4024], ["Ge", 0.3647, 0.1388, 0.3991], ["Ge", 0.1329, 0.8705, 0.4028], ["Ge", 0.3682, 0.6144, 0.3952], ["Ge", 0.6341, 0.3724, 0.4029], ["Ge", 0.8686, 0.1238, 0.4019], ["Ge", 0.6282, 0.8726, 0.3982], ["Ge", 0.8857, 0.6301, 0.3973], ["Ge", 0.9978, 0.2495, 0.3559], ["Ge", 0.2529, 0.0013, 0.3549], ["Ge", 0.0073, 0.7557, 0.3534], ["Ge", 0.2415, 0.4921, 0.3524], ["Ge", 0.5039, 0.2493, 0.3547], ["Ge", 0.7505, 1.0, 0.3535], ["Ge", 0.4984, 0.7473, 0.354], ["Ge", 0.7529, 0.5007, 0.3555], ["Ge", 0.125, 0.125, 0.3089], ["Ge", 0.375, 0.375, 0.3089], ["Ge", 0.125, 0.625, 0.3089], ["Ge", 0.375, 0.875, 0.3089], ["Ge", 0.625, 0.125, 0.3089], ["Ge", 0.875, 0.375, 0.3089], ["Ge", 0.625, 0.625, 0.3089], ["Ge", 0.875, 0.875, 0.3089], ["Ge", 0.0, 0.0, 0.2648], ["Ge", 0.25, 0.25, 0.2648], ["Ge", 0.0, 0.5, 0.2648], ["Ge", 0.25, 0.75, 0.2648], ["Ge", 0.5, 0.0, 0.2648], ["Ge", 0.75, 0.25, 0.2648], ["Ge", 0.5, 0.5, 0.2648], ["Ge", 0.75, 0.75, 0.2648], ["Ge", 0.125, 0.375, 0.2206], ["Ge", 0.375, 0.125, 0.2206], ["Ge", 0.125, 0.875, 0.2206], ["Ge", 0.375, 0.625, 0.2206], ["Ge", 0.625, 0.375, 0.2206], ["Ge", 0.875, 0.125, 0.2206], ["Ge", 0.625, 0.875, 0.2206], ["Ge", 0.875, 0.625, 0.2206], ["Ge", 0.0, 0.25, 0.1765], ["Ge", 0.25, 0.0, 0.1765], ["Ge", 0.0, 0.75, 0.1765], ["Ge", 0.25, 0.5, 0.1765], ["Ge", 0.5, 0.25, 0.1765], ["Ge", 0.75, 0.0, 0.1765], ["Ge", 0.5, 0.75, 0.1765], ["Ge", 0.75, 0.5, 0.1765], ["Ge", 0.125, 0.125, 0.1324], ["Ge", 0.375, 0.375, 0.1324], ["Ge", 0.125, 0.625, 0.1324], ["Ge", 0.375, 0.875, 0.1324], ["Ge", 0.625, 0.125, 0.1324], ["Ge", 0.875, 0.375, 0.1324], ["Ge", 0.625, 0.625, 0.1324], ["Ge", 0.875, 0.875, 0.1324], ["Ge", 0.9997, 0.0029, 0.0853], ["Ge", 0.2463, 0.2504, 0.0845], ["Ge", 0.0031, 0.4985, 0.0875], ["Ge", 0.2411, 0.7579, 0.0884], ["Ge", 0.4922, 0.009, 0.0871], ["Ge", 0.7484, 0.2506, 0.0839], ["Ge", 0.5032, 0.5032, 0.0873], ["Ge", 0.7472, 0.7465, 0.0887], ["Ge", 0.1218, 0.3794, 0.0372], ["Ge", 0.3674, 0.1284, 0.0366], ["Ge", 0.1311, 0.8883, 0.0393], ["Ge", 0.3763, 0.6383, 0.0474], ["Ge", 0.6273, 0.3848, 0.0389], ["Ge", 0.877, 0.1281, 0.0355], ["Ge", 0.6119, 0.8698, 0.0471], ["Ge", 0.8804, 0.6266, 0.0456], ["Ge", 0.9799, 0.2805, 0.9865], ["Ge", 0.2678, 0.9928, 0.9823], ["Ge", 0.9795, 0.7676, 0.0001], ["Ge", 0.2696, 0.5102, 0.0014], ["Ge", 0.4738, 0.2891, 0.9954], ["Ge", 0.7545, 0.9648, 0.0035], ["Ge", 0.4707, 0.7756, 0.9965], ["Ge", 0.7778, 0.4954, 0.9978], ["O", 0.1944, 0.3348, 0.7463], ["O", 0.399, 0.3635, 0.4661], ["O", 0.6953, 0.3931, 0.8215], ["O", 0.4275, 0.9521, 0.7988], ["O", 0.2493, 0.6082, 0.9581], ["O", 0.0021, 0.6463, 0.5603], ["Ho", 0.366, 0.8942, 0.8559], ["O", 0.6752, 0.573, 0.6918], ["O", 0.2395, 0.8032, 0.8024], ["O", 0.3739, 0.8768, 0.9702], ["O", 0.0064, 0.7073, 0.9512], ["Ho", 0.3683, 0.2448, 0.893], ["O", 0.8177, 0.1685, 0.6047], ["O", 0.9753, 0.6681, 0.6532], ["O", 0.4116, 0.8396, 0.622], ["O", 0.619, 0.1186, 0.7413], ["O", 0.8647, 0.3819, 0.9726], ["O", 0.7182, 0.9054, 0.8711], ["O", 0.6584, 0.0015, 0.6504], ["Ho", 0.2998, 0.9448, 0.7473], ["O", 0.3054, 0.1633, 0.5715], ["Ho", 0.0101, 0.3506, 0.7242], ["O", 0.973, 0.0144, 0.8636], ["O", 0.7615, 0.1614, 0.8808], ["O", 0.14, 0.6085, 0.4659], ["O", 0.1377, 0.0453, 0.776], ["O", 0.931, 0.7644, 0.8425], ["O", 0.3335, 0.5474, 0.7956], ["O", 0.0375, 0.2494, 0.936], ["Ho", 0.5665, 0.7142, 0.7301], ["Ho", 0.7306, 0.4839, 0.8884], ["O", 0.5984, 0.6016, 0.7834], ["Ho", 0.5888, 0.1927, 0.6812], ["O", 0.1432, 0.9264, 0.954], ["Ho", 0.8526, 0.2765, 0.819], ["Ho", 0.7089, 0.7633, 0.9314], ["O", 0.4113, 0.2786, 0.8236], ["Ho", 0.8481, 0.526, 0.655], ["O", 0.439, 0.5976, 0.6933], ["O", 0.8439, 0.5972, 0.7985], ["Ho", 0.3184, 0.7552, 0.5652], ["Ho", 0.4638, 0.1497, 0.525], ["O", 0.4982, 0.3701, 0.7107], ["O", 0.4182, 0.1884, 0.6492], ["Ho", 0.5057, 0.4512, 0.8198], ["O", 0.2051, 0.9197, 0.5713], ["Ho", 0.2668, 0.2101, 0.6954], ["O", 0.5111, 0.3177, 0.5565], ["Ho", 0.1699, 0.0799, 0.5324], ["O", 0.1862, 0.5957, 0.7025], ["Ho", 0.3405, 0.0217, 0.6171], ["O", 0.0235, 0.1446, 0.5655], ["Ho", 0.138, 0.4897, 0.5321], ["O", 0.1234, 0.6082, 0.8663], ["O", 0.6705, 0.9619, 0.9561], ["O", 0.5155, 0.736, 0.5528], ["Ho", 0.0396, 0.7888, 0.6041], ["O", 0.5348, 0.4593, 0.8842], ["O", 0.8458, 0.3165, 0.7558], ["O", 0.8544, 0.0701, 0.6899], ["O", 0.5188, 0.5678, 0.4815], ["O", 0.7385, 0.5718, 0.9519], ["O", 0.5197, 0.2358, 0.9455], ["Ho", 0.3151, 0.4785, 0.7272], ["O", 0.8772, 0.4169, 0.5907], ["Ho", 0.7379, 0.7449, 0.8183], ["O", 0.5922, 0.1427, 0.4619], ["Ho", 0.0596, 0.903, 0.8118], ["Ho", 0.3092, 0.7468, 0.6751], ["O", 0.766, 0.2228, 0.5091], ["O", 0.9194, 0.4735, 0.8666], ["O", 0.1986, 0.1996, 0.8683], ["Ho", 0.9993, 0.2746, 0.6142], ["Ti", 0.9739, 0.6121, 0.8334], ["O", 0.3361, 0.6997, 0.8724], ["Ho", 0.1422, 0.5243, 0.6401], ["O", 0.0712, 0.1983, 0.6831], ["O", 0.8653, 0.8853, 0.4619], ["O", 0.8448, 0.8456, 0.9829], ["O", 0.9068, 0.5303, 0.7208], ["Ho", 0.499, 0.5176, 0.5484], ["O", 0.5288, 0.7101, 0.9506], ["Ho", 0.8677, 0.078, 0.5395], ["Ti", 0.235, 0.6512, 0.8218], ["Ho", 0.5933, 0.8871, 0.596], ["O", 0.2859, 0.105, 0.9425], ["O", 0.2719, 0.3911, 0.6648], ["O", 0.6897, 0.8319, 0.7602], ["Ho", 0.0266, 0.6971, 0.7242], ["O", 0.7302, 0.707, 0.4906], ["O", 0.4252, 0.8309, 0.7181], ["Ho", 0.209, 0.2137, 0.7992], ["O", 0.4695, 0.0694, 0.872], ["Ho", 0.3991, 0.5571, 0.9159], ["O", 0.7839, 0.941, 0.5806], ["O", 0.955, 0.4849, 0.49], ["Ho", 0.7053, 0.333, 0.5831], ["O", 0.6847, 0.5129, 0.5609], ["O", 0.1851, 0.9128, 0.8721], ["O", 0.2816, 0.4181, 0.8932], ["Ho", 0.8436, 0.5768, 0.5331], ["O", 0.0848, 0.6309, 0.7898], ["O", 0.9644, 0.94, 0.6382], ["Ho", 0.6089, 0.0925, 0.9145], ["O", 0.4896, 0.9541, 0.4865], ["O", 0.3245, 0.7588, 0.4909], ["O", 0.2035, 0.7016, 0.6181], ["Ho", 0.7499, 0.4858, 0.7567], ["Ho", 0.1621, 0.7505, 0.9189], ["O", 0.8099, 0.079, 0.8038], ["O", 0.5034, 0.0278, 0.5737], ["O", 0.2455, 0.0252, 0.6778], ["Ho", 0.3475, 0.3302, 0.604], ["Ho", 0.529, 0.7626, 0.489], ["O", 0.3071, 0.5583, 0.554], ["Ti", 0.8167, 0.0266, 0.8569], ["O", 0.3852, 0.4168, 0.9768], ["O", 0.9983, 0.4146, 0.6614], ["O", 0.9519, 0.8825, 0.7501], ["Ho", 0.7719, 0.9953, 0.7441], ["O", 0.1607, 0.8328, 0.7095], ["O", 0.6711, 0.3554, 0.6512], ["O", 0.042, 0.3075, 0.8197], ["O", 0.3512, 0.1388, 0.7522], ["O", 0.4806, 0.4773, 0.6193], ["Ho", 0.1156, 0.0686, 0.9079], ["Ho", 0.0962, 0.3781, 0.8815], ["Ti", 0.5476, 0.476, 0.6706], ["O", 0.1504, 0.3861, 0.5905], ["O", 0.0132, 0.0357, 0.4922], ["O", 0.695, 0.6601, 0.8762], ["Ho", 0.0474, 0.0001, 0.6971], ["Ho", 0.4986, 0.1226, 0.7939], ["O", 0.1745, 0.3343, 0.4978], ["Ti", 0.8158, 0.0258, 0.6348], ["O", 0.3027, 0.1412, 0.4857]]}, "definitions": "The barrier for holes is the channel's valence edge less the insulator's, and that for electrons is the insulator's conduction edge less the channel's. By our own rule, the glass's valence edge passes over one filled level for every 20 anions, which in oxides usually puts it 0.2 to 0.7 eV under the highest, and with nitrogen can put it further. Its conduction edge passes over up to as many empty levels that are spread over fewer than ten atoms.", "run_times": ["r²SCAN and HSE06 on the channel's crystal in our DFT code (8 atoms): 44 s on 16 vCPUs (Intel Xeon).", "melt, quench and vibrations of the glass with PET-MAD, 6 runs (102 atoms): 1,034 to 1,215 s each on 4 vCPUs (Intel Xeon).", "r²SCAN relaxation of the glass in our DFT code, 6 runs (102 atoms): 118 to 416 s each on 16 vCPUs (AMD EPYC, Intel Xeon).", "levels of the glass in our DFT code, once with HSE06 and twice with dielectric-dependent PBE0, 6 runs (102 atoms): 356 to 651 s each on 16 vCPUs (AMD EPYC, Intel Xeon).", "melt and quench of the insulator on the channel with PET-MAD, 10 runs (224 atoms): 437 to 1,447 s each on 16 vCPUs (AMD EPYC, Intel Xeon).", "r²SCAN relaxation of the stack in our DFT code, 10 runs (224 atoms): 408 to 988 s each on 16 vCPUs (AMD EPYC, Intel Xeon)."]}